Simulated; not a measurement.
{"formula": "CdZn3O4", "space_group": "Pmn2_1", "property": "point defect", "of": {"defect": "Zn on Cd's site"}, "method": {"name": "r²SCAN supercell at one k-point, searched from several starting structures in PBEsol, corrected for its size, and set against HSE06's band edges", "program": "VASP 6.6.1, with our DFT code for the band edges and the permittivity, and pydefect 0.10.1 for the correction"}, "notes": ["Charges from +2 to −2 were calculated, in a supercell of 64 atoms whose images lie 10.3 Å apart. There, at one mean-value k-point, away from Γ, VASP relaxed 17 defect structures with PBEsol, and then, with r²SCAN, the best at each charge that the defect held. A relaxation stops, often at its first step in the second functional, once it is predicted to gain under 4 meV more in the first or 8 meV in the second, and that gain is counted. One that runs out of steps may have up to 50 meV left. The size correction (after Kumagai and Oba) uses a static permittivity of 9.7 to 10.6 by axis.", "O₂ is taken as no richer than at 1000 K and 1 bar, and all else is at 0 K.", "An electron that might trap itself beside it wasn't sought. Only the nearest neighbours are listed, so longer bonds may be left out.", "The remaining notes are on the crystal's structure and ground state.", "The gap of an oxide of Zn, Cd, In or tetravalent Sn in r²SCAN is often half the real one."], "caution": "Some of these results are doubtful; see the notes after them.", "values": {"host_band_gap_eV": 1.99, "stable_charges": [0], "transition_levels": [], "formation_energy_with_fermi_level_at_valence_band_top_eV": {"0": -0.11}, "formation_energy_with_fermi_level_in_mid_gap_eV": -0.11, "growth_for_these_energies": {"favours_the_defect": "most", "chemical_potentials_from_elements_at_0_K_eV": {"Zn": -0.76, "Cd": 0.0}, "in_equilibrium_with": ["the phases into which the crystal would decompose, in its place", "solid CdO from the Materials Project", "solid ZnO from the Materials Project"]}}, "structure": {"cell": {"a": 6.657, "b": 5.757, "c": 5.338}, "sites": [["Cd", "2a", 0, 0.1637, 0], ["Zn", "2a", 0, 0.8226, 0.4986], ["Zn", "4b", 0.2486, 0.3361, 0.5005], ["O", "2a", 0, 0.1585, 0.583], ["O", "2a", 0, 0.8025, 0.129], ["O", "4b", 0.2325, 0.6545, 0.6319]], "relaxed_in": "r²SCAN", "starting_structure": "a calculated one from the Alexandria database"}, "ground_state": {"method": "r²SCAN", "program": "our DFT code", "energy_above_hull_meV_per_atom": 25, "magnetic_order": "none"}, "notes_on_the_results": {"notes": ["Its formation energy is below zero at every Fermi level, so either the crystal takes up this defect in bulk, or a competing phase that would limit it isn't listed.", "Aligned by the mean electrostatic potential, HSE06's valence-band top lies 0.86 eV below r²SCAN's, and its conduction-band bottom 0.34 eV above r²SCAN's, whose gap is 0.78 eV with the supercell's settings. Unless it is said below, a deep level stays put while those edges move, so its depth changes by that edge's shift.", "The defect is neutral at every Fermi level, with no level in the gap.", "At a charge of 0, it has 4 O at 2.00 to 2.03 Å, where Cd had 4 O at 2.18 to 2.23 Å.", "These energies put the crystal 25 meV per atom above its competing phases of other formulas, which is within the functional's error, so it is taken as level with them, which narrows the chemical potentials' range or fixes them.", "With the Fermi level at the valence-band top, the formation energy is 1.52 eV at a charge of +2. By these runs that charge is never stable, and in a larger cell the defect may not keep it.", "The remaining notes are on the crystal's structure and ground state.", "Learned potentials relaxed some other structures of this formula and put them higher, and DFT didn't calculate them, so one may still be lower."], "on_the_method": {"known_error": "This sort of defect wasn't checked systematically, but donors' levels deeper than 0.1 eV were 0.4 eV from measured ones on average, and anion vacancies' 0.6 eV; formation energies were 0.5 eV off for Schottky and Frenkel pairs, nearly all in halides, and a like calculation of neutral oxygen vacancies was 0.8 eV off."}}, "run_times": {"this_property": ["Our DFT code, r²SCAN single point (16 atoms, 48 k-points): 13 s on 4 vCPUs (Intel Xeon).", "Our DFT code, HSE06 single point (16 atoms, 90 k-points): 2.0 min on 16 vCPUs (Intel Xeon).", "Our DFT code, r²SCAN single point with band energies (16 atoms, 108 k-points, bands at 4 k-points): 26 s on 4 vCPUs (Intel Xeon).", "Our DFT code, r²SCAN DFPT Γ-point phonons, permittivity and Born charges with their ground state (16 atoms, 200 k-points, 990-point k-mesh for the density and further k-points of its own for the field's response): 4.9 min on 16 vCPUs (AMD EPYC).", "pydefect, finite-size charge corrections, 14 runs: 2 to 3 s each on 4 vCPUs (AMD EPYC), summing to 32 s.", "Its runs, timed or not, include those on the perfect crystal, and any on an element, but not those behind its hull of competing phases."]}}